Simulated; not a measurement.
{"formula": "Ca2Pd15Ag2", "space_group": "R-3m", "property": "plasma frequency and Fermi velocity", "method": {"name": "r²SCAN", "program": "The DFT code and BoltzTraP2 26.3.1", "known_error": "In our tests on 28 metals, its plasma frequencies missed the measured ones by 13% in the median and were mostly too high, most of all in the magnets Fe and FeSn, at 1.7 and 2.6 times the measured."}, "notes": ["BoltzTraP2 interpolated the bands from 12546 irreducible k-points. The sums over the Fermi surface are at 300 K, without spin–orbit coupling. The plasma frequency is Drude's, unscreened. All electrons are taken to have one mean free path λ, which isn't calculated. Correlations that make electrons heavier are left out."], "structure": {"cell": {"a": 9.136, "c": 13.457}, "sites": [["Ca", "6c", 0, 0, 0.3436], ["Pd", "9d", 0.5, 0, 0.5], ["Pd", "18f", 0.3073, 0, 0], ["Pd", "18h", 0.1645, 0.8355, 0.4896], ["Ag", "6c", 0, 0, 0.0997]], "relaxed_in": "r²SCAN", "starting_structure": "a calculated one from the Alexandria database"}, "values": {"plasma_frequency_eV": 3.12, "rms_fermi_velocity_1e5_m_per_s": 2.5, "resistivity_times_mean_free_path_1e-16_ohm_m2": 15.3, "lowest_plasma_frequency_eV": 3.0, "highest_plasma_frequency_eV": 3.18, "resistivity_times_mean_free_path_along_best_axis_1e-16_ohm_m2": 15.0, "resistivity_times_mean_free_path_along_worst_axis_1e-16_ohm_m2": 16.1}, "ground_state": {"method": "r²SCAN", "program": "dft", "energy_above_hull_meV_per_atom": 23, "magnetic_order": "none"}, "notes_on_the_results": {"notes": ["The plasma frequency is 3.18 eV in the ab plane and 3.00 along c, with a root mean square of 3.12. On their own k-mesh, these sums have 1.02 states per eV and atom at the Fermi level.", "The resistivity times λ is 15.0 × 10⁻¹⁶ Ω m² in the ab plane and 16.1 along c, with a harmonic mean of 15.3."]}, "run_times": {"this_property": ["r²SCAN single point with band energies, 46 runs (19 atoms, 175 k-points): from 36 s (bands at 213 k-points) to 3.0 min (bands at 523 k-points) on 16 vCPUs, summing to 88 min.", "BoltzTraP2, band interpolation and Boltzmann transport, 5 runs (19 atoms, 11 bands): from 2 s (35 irreducible k-points) to 19 s (1,353 irreducible k-points) on 4 vCPUs (AMD EPYC), summing to 34 s.", "BoltzTraP2, band interpolation and Boltzmann transport, 2 runs (19 atoms, 11 bands): 66 s (3,984 irreducible k-points) and 8.6 min (12,546 irreducible k-points) on 32 vCPUs (AMD EPYC).", "Together these used 29 vCPU-hours."]}}